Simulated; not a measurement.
{"formula": "TaCl3", "space_group": "C2/m", "property": "relaxed structure and ground state", "method": {"name": "HSEsol", "program": "dft", "in_general": "The crystal is relaxed with density functional theory in a plane-wave PAW code, using HSEsol, a hybrid of PBEsol with a quarter of exact exchange at short range, with spin. DFT starts from a learned potential's guess (PET-MAD or PET-OMat) where that lies near the starting structure, and from the starting structure too where the guess goes far. A few collinear magnetic orders are tried wherever a moment survives, and the relaxation keeps the starting symmetry unless such an order lowers it. All this is at 0 K, for perfectly ordered crystals, without zero-point energy, spin–orbit coupling, a Hubbard U or long-range dispersion forces. Here r²SCAN relaxes each crystal first and searches its magnetic orders. HSEsol then relaxes it again on a coarser k-mesh, and its energy is corrected to the usual mesh by the change that r²SCAN shows between the two. In HSE06, where we tested it, that leaves an error of about 2 meV per atom in an insulator, and up to 20 in a metal. Where both functionals give a crystal no moments and a gap of over 0.15 eV, and r²SCAN shows that the coarser mesh displaces its structure, that is corrected in the same way.", "caveats": ["HSEsol keeps HSE06's screening length, which HSE06's authors chose partly by its agreement with 13 solids' measured band gaps, and this crystal may have been among them.", "We have no measured structure of TaCl₃. This layered one is hypothetical, and may not be the solid that was measured."]}, "structure": {"cell": {"a": 6.146, "b": 9.742, "c": 6.812, "beta": 104.54}, "sites": [["Ta", "4g", 0, 0.1329, 0], ["Cl", "4i", 0.2405, 0, 0.2606], ["Cl", "8j", 0.2286, 0.3311, 0.2008]], "relaxed_in": "HSEsol", "starting_structure": "a calculated one from the Alexandria database", "before_relaxation": {"space_group": "C2/m", "cell": {"a": 6.27, "b": 9.908, "c": 7.111, "beta": 105.27}, "sites": [["Ta", "4g", 0, 0.1333, 0], ["Cl", "4i", 0.2424, 0, 0.2536], ["Cl", "8j", 0.2338, 0.3306, 0.1957]]}}, "values": {"volume_Å3_per_atom": 24.67, "density_g_per_cm3": 4.83, "formation_energy_eV_per_atom": -1.368, "band_gap_eV": 1.28, "least_direct_gap_eV": 1.33, "magnetic_order": "none"}, "notes_on_the_results": {"notes": ["Relaxed TaCl₃: space group C2/m, 8 atoms in the primitive cell, 24.67 Å³ per atom, 4.83 g/cm³", "Neighbours: Ta has 6 Cl (2 at 2.39, 2 at 2.43 and 2 at 2.57 Å) and 1 Ta at 2.59 Å [TaCl₆ octahedron, angles 80 to 114°]. Cl1 has 2 Ta at 2.39 Å (66° apart). Cl2 has 2 Ta at 2.43 and 2.57 Å (100° apart).", "The strongest bonds, judged by their lengths, form layers, and the shortest contact between those is Cl–Cl at 3.95 Å.", "DFT ends in this structure both from the starting structure and from a learned potential's guess. Those two relaxations were in r²SCAN, from whose result HSEsol went on.", "Formation energy: −1.368 eV per atom, from bcc Ta (space group Im-3m) and Cl₂ molecules.", "Magnetism: no moments. No lower state with moments came from a search in r²SCAN, or from a start with high spins in HSEsol.", "r²SCAN had relaxed the crystal to 24.41 Å³ per atom.", "Band gap (HSEsol): 1.28 eV, indirect, from the zone-boundary point k = (0, 1, 0) to a point near k = (0.2, 1, 0.34). The least direct gap is 1.33 eV, at the zone-boundary point k = (0, 1, 0). On this structure r²SCAN's gap is 0.63 eV, and its least direct gap is 0.66 eV. Here k is in the reciprocal axes of the conventional cell."]}, "run_times": {"this_calculation": ["The learned potential PET-MAD, first guess at the structure, which DFT may not use (8 atoms): 10 s on 4 vCPUs (AMD EPYC).", "r²SCAN single point, 8 runs (8 atoms): from 3 s (63 k-points, light settings) to 16 s (63 k-points, spin-polarised, light settings) on 4 vCPUs (AMD EPYC), summing to 75 s.", "r²SCAN relaxation, 2 runs (8 atoms): 5 s (192 k-points, 2 steps) and 10 s (100 k-points, 7 steps) on 16 vCPUs (AMD EPYC).", "r²SCAN relaxation, 2 runs (8 atoms, 48 k-points, 6 steps): 6 to 14 s each on 4 vCPUs (AMD EPYC).", "HSEsol single point, 4 runs (8 atoms, 45 k-points): from 29 s to 85 s (spin-polarised) on 16 vCPUs (AMD EPYC), summing to 3.4 min.", "PBEsol+U single point (8 atoms, 18 k-points, spin-polarised): 4 s on 4 vCPUs (AMD EPYC).", "PBEsol+U search for the lowest filling of the orbitals (8 atoms, 18 k-points, spin-polarised, light settings): 67 s on 4 vCPUs (AMD EPYC).", "PBEsol+U single point (8 atoms, 18 k-points, spin-polarised): 5 s on 4 vCPUs (AMD EPYC).", "HSEsol relaxation (8 atoms, 45 k-points, 8 steps): 4.8 min on 16 vCPUs (AMD EPYC).", "r²SCAN single point with band energies (8 atoms, 135 k-points, bands at 195 k-points): 7 s on 16 vCPUs (AMD EPYC).", "r²SCAN single point with band energies (8 atoms, 135 k-points, bands at 24 k-points): 7 s on 4 vCPUs (AMD EPYC).", "HSEsol single point with band energies (8 atoms, 84 k-points, bands at 3 k-points): 51 s on 16 vCPUs (AMD EPYC).", "Together these used 2.7 vCPU-hours."]}}